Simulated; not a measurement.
{"formula": "AlCr2VO6", "space_group": "R3", "property": "phonon spectrum", "method": {"name": "harmonic phonons by finite displacements in r²SCAN+U", "program": "The DFT code for the forces and phonopy 4.13 for the interpolation, with our own scripts for the force constants and sums", "known_error": "In our tests of r²SCAN on magnetic insulators, mostly with a U, the highest optical frequency at Γ, without any longitudinal shift, was typically 1% from the measured one and at worst 35% (17 crystals), and the entropy, which lacks the spins' part, up to 22% too low (4)."}, "notes": ["The force constants are from frozen waves at 4 distinct wavevectors, on a superlattice that is at least 9 Å across.", "The LO–TO splitting is from Born charges and ε∞ found by perturbation theory with PBEsol+U, on the crystal as relaxed in PBEsol+U, with a U of 2.8 eV on Cr and 2.4 eV on V, so the longitudinal modes and the highest frequency are less sure than the rest.", "The optical frequencies at Γ are without the shift of the longitudinal modes.", "On a superlattice under 10 Å across the displacements may be off by 5% or more, since it has few of the long waves on which they rest.", "The sums over the modes are given whether or not the crystal survives to each temperature, and leave out anharmonicity, thermal expansion and the spins' part.", "The forces are those of its calculated ferrimagnetic order at 0 K.", "An instability between the calculated wavevectors could be missed, as could a weak one to a uniform strain.", "The Debye temperature is that of a Debye spectrum with the same mean frequency, and can lie far from the usual one, which rests on the sound waves.", "The dispersion's lines are in the reciprocal axes of the conventional cell, and run from Γ up to the wave that doubles the primitive cell. A point with * is interpolated, which is least sure for the lowest branches, and can make a real mode imaginary. At ζ = 0 the longitudinal modes have their shift for that direction. On a superlattice under 10 Å across, a low mode with * can be off by half or more, as one was in our test of HfVGe.", "Wavevectors q are in the reciprocal axes of the conventional cell.", "The remaining notes are on the crystal's structure and ground state.", "In our tests on oxides, the gap in r²SCAN with a U missed measured ones by 0.5 eV on average, and was about as often too wide as too narrow.", "r²SCAN+U can choose the wrong magnetic order, or give one to a crystal that really has none."], "caution": "The crystal's structure or ground state is in some doubt; see the notes after the results.", "structure": {"cell": {"a": 4.936, "c": 13.55}, "sites": [["Al", "3a", 0, 0, 0], ["Cr", "3a", 0, 0, 0.1987], ["Cr", "3a", 0, 0, 0.6984], ["V", "3a", 0, 0, 0.4999], ["O", "9b", -0.0002, 0.7016, 0.0981], ["O", "9b", 0.0133, 0.3603, 0.2693]], "relaxed_in": "r²SCAN+U (U = 1 eV on Cr and 1 eV on V)", "starting_structure": "a calculated one from the Alexandria database"}, "values": {"has_imaginary_modes": false, "highest_frequency_cm-1": 738, "optical_frequencies_at_gamma_cm-1": [253, 294, 294, 314, 314, 326, 340, 340, 380, 384, 384, 428, 428, 448, 475, 490, 490, 524, 530, 530, 575, 607, 607, 638, 638, 648, 701], "highest_longitudinal_frequency_at_gamma_cm-1": 732, "frequencies_at_zone_boundary_cm-1": {"q = (0, 1/2, 1)": [166, 194, 221, 230, 254, 263, 270, 280, 305, 338, 342, 368, 394, 403, 424, 428, 453, 474, 481, 524, 530, 553, 566, 577, 587, 614, 648, 672, 689, 712], "q = (1/2, 0, 1/2)": [173, 184, 198, 201, 241, 254, 303, 329, 345, 346, 358, 370, 389, 395, 405, 420, 454, 461, 471, 499, 534, 540, 557, 582, 597, 602, 667, 673, 713, 722], "q = (0, 0, 3/2)": [178, 178, 186, 186, 237, 271, 308, 323, 323, 348, 365, 365, 401, 401, 421, 428, 428, 450, 493, 493, 525, 525, 604, 604, 609, 619, 638, 638, 723, 738]}, "dispersion_cm-1": {"(ζ, 0, 0)": {"ζ = 0": [0, 0, 0, 253, 294, 299, 314, 315, 326, 340, 343, 380, 384, 395, 428, 439, 448, 475, 490, 496, 524, 530, 575, 587, 607, 637, 638, 648, 701, 732], "ζ = 3/4*": [150, 157, 220, 237, 247, 249, 281, 304, 327, 355, 361, 372, 383, 399, 415, 430, 446, 465, 482, 507, 528, 543, 574, 591, 598, 615, 647, 660, 715, 721], "ζ = 3/2": [166, 194, 221, 230, 254, 263, 270, 280, 305, 338, 342, 368, 394, 403, 424, 428, 453, 474, 481, 524, 530, 553, 566, 577, 587, 614, 648, 672, 689, 712]}, "(ζ, ζ, 0)": {"ζ = 0": [0, 0, 0, 253, 294, 299, 314, 315, 326, 340, 343, 380, 384, 395, 428, 439, 448, 475, 490, 496, 524, 530, 575, 587, 607, 637, 638, 648, 701, 732], "ζ = 1/3*": [184, 198, 204, 214, 227, 254, 282, 301, 336, 349, 360, 377, 386, 398, 409, 432, 454, 468, 475, 513, 529, 545, 556, 569, 593, 604, 668, 673, 705, 712], "ζ = 1/2": [166, 194, 221, 230, 254, 263, 270, 280, 305, 338, 342, 368, 394, 403, 424, 428, 453, 474, 481, 524, 530, 553, 566, 577, 587, 614, 648, 672, 689, 712]}, "(0, 0, ζ)": {"ζ = 0": [0, 0, 0, 254, 294, 294, 314, 314, 328, 340, 340, 384, 384, 411, 428, 428, 448, 475, 490, 490, 530, 530, 574, 607, 607, 638, 638, 644, 700, 722], "ζ = 3/4*": [95, 101, 162, 253, 254, 254, 312, 315, 318, 358, 359, 395, 397, 398, 423, 424, 429, 468, 487, 495, 517, 537, 587, 604, 606, 634, 637, 639, 715, 730], "ζ = 3/2": [178, 178, 186, 186, 237, 271, 308, 323, 323, 348, 365, 365, 401, 401, 421, 428, 428, 450, 493, 493, 525, 525, 604, 604, 609, 619, 638, 638, 723, 738]}}, "density_of_states": {"bin_width_cm-1": 40, "percent_of_modes": [0, 0, 1, 2, 4, 7, 6, 6, 9, 9, 9, 8, 5, 8, 8, 5, 6, 5, 2]}, "mean_frequency_cm-1": 432, "mean_frequency_by_element_cm-1": {"Al": 405, "Cr": 321, "V": 301, "O": 495}, "debye_temperature_of_the_mean_frequency_K": 828, "widest_gap_cm-1": 6, "branch_groups": [{"branches": 28, "range_cm-1": [0, 683], "kinetic_energy_percent": {"O": 58, "Cr": 21, "V": 11, "Al": 10}}, {"branches": 2, "range_cm-1": [689, 738], "kinetic_energy_percent": {"O": 85}}], "zero_point_energy_meV_per_atom": 80.3, "vibrational_free_energy_meV_per_atom": {"50 K": 80, "100 K": 80, "200 K": 76, "298 K": 65, "600 K": 0, "1000 K": -140}, "vibrational_entropy_J_per_K_mol_atoms": {"50 K": 0.2, "100 K": 1.6, "200 K": 7.1, "298 K": 13.1, "600 K": 27.4, "1000 K": 39.3}, "isochoric_heat_capacity_J_per_K_mol_atoms": {"50 K": 0.7, "100 K": 4.1, "200 K": 12.4, "298 K": 17.4, "600 K": 22.6, "1000 K": 24.1}, "isochoric_specific_heat_at_298_K_J_per_g_K": 0.626, "mean_on_site_force_constant_N_per_m": {"Al": 288, "Cr": 367, "V": 316, "O": 251}, "rms_displacement_along_one_axis_at_298_K_Å": {"Al": 0.057, "Cr": 0.051, "V": 0.054, "O": 0.063}, "rms_displacement_along_one_axis_at_0_K_Å": {"Al": 0.042, "Cr": 0.035, "V": 0.036, "O": 0.049}, "rms_displacement_by_axis_at_298_K_Å": {"Al": {"c": 0.058, "perpendicular to c": 0.056}, "Cr": {"c": 0.052, "perpendicular to c": 0.051}, "V": {"c": 0.055, "perpendicular to c": 0.053}, "O": {"c": 0.065, "perpendicular to c": 0.061}}}, "ground_state": {"method": "r²SCAN+U", "program": "dft", "energy_above_hull_meV_per_atom": 17, "magnetic_order": "ferrimagnetic", "kind_of_order_is_decided_in_this_method": false}, "notes_on_the_results": {"notes": ["The zone's boundary is listed only where a wave doubles the cell. The softest mode there has 39% of its kinetic energy on Cr, 27% on V and 27% on O. V moves furthest.", "The remaining notes are on the crystal's structure and ground state.", "The magnetic order is undecided, since the lowest states are too close to rank with confidence.", "The gap depends on the order: in r²SCAN+U and on the same k-points, another state, with opposed spins and no net moment, has a gap that is 0.08 eV narrower."]}, "run_times": {"this_property": ["r²SCAN+U single point, 93 runs (spin-polarised): from 13 s (10 atoms, 288 k-points) to 49 s (20 atoms, 144 k-points) on 16 vCPUs (AMD EPYC), summing to 53 min.", "PBEsol+U single point, 5 runs (10 atoms, spin-polarised): from 4 s (4×4×4 k-mesh, light settings) to 13 s (432 k-points) on 4 vCPUs (AMD EPYC), summing to 38 s.", "PBEsol+U search for the lowest filling of the orbitals, 2 runs (10 atoms, 3×3×3 k-mesh, spin-polarised, light settings): 3 to 14 s each on 4 vCPUs (AMD EPYC).", "PBEsol+U relaxation (10 atoms, 100 k-points, spin-polarised, 5 steps): 16 s on 4 vCPUs (AMD EPYC).", "PBEsol+U single point with band energies (10 atoms, 432 k-points, bands at 141 k-points, spin-polarised): 12 s on 16 vCPUs (AMD EPYC).", "PBEsol+U single point with band energies, 2 runs (10 atoms, 432 k-points, spin-polarised): 20 s (bands at 19 k-points) and 30 s (bands at 57 k-points) on 4 vCPUs (AMD EPYC).", "PBEsol+U DFPT permittivity and Born charges with their ground state (10 atoms, 196 k-points, further k-points of its own for the field's response, spin-polarised): 22 s on 16 vCPUs (AMD EPYC).", "phonopy, phonon spectrum and thermal properties from given force constants (10 atoms): 6 s on 4 vCPUs (Intel Xeon).", "phonopy, phonon density of states from given force constants (10 atoms): 4 s on 4 vCPUs (Intel Xeon).", "phonopy, phonon dispersion from given force constants (10 atoms): 1 s on 4 vCPUs (Intel Xeon).", "Together these used 15 vCPU-hours."]}}